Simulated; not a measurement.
{"material": "amorphous SiO₂/largely crystalline HfO₂ with an oxide layer of Sn", "family": "dipole layers between amorphous silica and largely crystalline hafnia", "design": {"dopant": "Sn", "codopant": null, "share": 50}, "added_cations_1e14_per_cm2": {"Sn": 7.26}, "method": "Learned potentials made this structure. NEP89 quenched the two films, and PET-MAD relaxed them, and then, with every mass set to 25 u, melted the middle of the stack at 5000 K, held it at 3200 K for 4.5 ps, cooled it to 1400 K in 9 ps and then to 100 K, and relaxed it. r²SCAN at 500 eV (PAW, Γ point, dipole correction) then relaxed it for up to 12 steps, towards 0.12 eV/Å. Atoms tagged 0 stayed where the potentials put them, and those tagged 2 moved as one body. The undoped stacks' and crystalline oxides' values were calculated beforehand in the DFT code, with the same PAW files. A threshold shift is the vacuum step of a blank, which is the same stack with a layer of HfO₂, less this stack's.", "check_against_measurements": "This method missed its check: for six elements, differences between mean shifts were 0.32 V off, where 0.25 was allowed and predicting no change gives 0.44. That supports a large change's direction, and not its size. The other quantities are unchecked. No measured shift was compared for Sn.", "limits": "There is no silicon channel, gate metal or fixed charge, and the layer was put at the interface by hand. The potentials have no explicit long-range electrostatics. PET-MAD's energies favour large dipoles more than r²SCAN's do, so it probably exaggerates differences between layers. The slab's free faces can set its gap. The melt's height is fixed by an assumed volume for each oxide, which the added thickness mostly repeats.", "note": "This is one small glass. Its step scatters from glass to glass by 0.6 to 1.2 V, depending on the layer, so only the mean of many is a prediction. A state's shares are as the DFT code divides it among the atoms, and another division would give other shares.", "zero_of_the_shifts": "The blank only adds HfO₂ to HfO₂, which should shift nothing, yet its vacuum step lies 0.26 ± 0.05 V from that of the stack with no layer, for an unknown cause. So the zero of these shifts is unsure by about that much, and those from the blank were mostly more negative than the measured ones. This layer's mean shift is negative from the blank and positive from the stack with no layer, so the calculation doesn't show which way it moves a threshold.", "threshold_shift_of_all_cells_V": {"mean": -0.005, "standard_error": 0.066, "cells": 121, "mean_from_the_stack_with_no_layer": 0.246}, "r2SCAN": {"vacuum_step_hafnia_less_silica_eV": -1.637, "slab_gap_eV": 2.726, "highest_filled_state_shares": {"O": 0.95, "Si": 0.0, "Hf": 0.04, "Sn": 0.01}, "lowest_empty_state_shares": {"O": 0.57, "Si": 0.02, "Hf": 0.05, "Sn": 0.35}, "threshold_shift_V": 0.113, "largest_force_left_eV_per_angstrom": 0.076, "dopants": {"Sn": {"effective_coordination_number": 5.21, "oxygen_bond_angstrom": 2.056, "share_of_its_oxygens_on_Si": 0.3, "share_of_its_oxygens_on_Hf": 0.53}}, "Si_O_Si_bridges": 43, "oxygens_on_one_Si": 10, "O_O_bonds": 0}, "structure_from_the_learned_potentials": {"cell_angstrom": [10.5, 10.5, 29.0], "elements": "O Si Si O O O Si O O O O Si O Si Si O Si Si O O O Si Si O O O O O O O O O Si O O O Si Si O O O Si O O O O Si O Si O Si O O O O Si O O Si Si O O Si Si O O Si O Si O O O Hf O O Hf O O Hf O O O Hf Hf Hf O O Hf O O Hf O O Hf O O O Hf O O O O O O Hf Hf O O O O O O O O O O O Hf Hf O O O O O O Hf Hf O O Hf O O Hf Hf Hf O O O O Hf O Hf Hf Hf Sn O O O O O Sn O O O Sn Sn O Sn O Sn O O O Sn O O Sn O", "tags": "110111100111101011111011101101111001010000000011000001100111110010010000122122112221122122111222111111122111211212221221112122122211222221111221111111111111111111111111", "positions_angstrom": [[1.334, 2.508, 9.671], [1.708, 7.999, 9.282], [0.545, 3.571, 8.722], [5.671, 9.732, 14.935], [0.062, 4.717, 9.819], [7.979, 2.438, 11.529], [2.774, 0.465, 13.139], [4.433, 6.752, 5.135], [5.133, 9.379, 5.63], [7.315, 9.938, 9.508], [4.86, 5.507, 9.352], [10.081, 6.176, 10.366], [7.377, 6.3, 16.042], [8.955, 9.348, 6.771], [5.093, 6.706, 12.954], [5.259, 4.156, 5.19], [10.467, 6.954, 13.432], [7.699, 7.121, 14.66], [10.34, 8.572, 13.458], [4.813, 9.695, 10.11], [5.891, 2.604, 13.373], [8.358, 6.497, 8.025], [3.94, 8.939, 11.2], [5.79, 1.588, 10.118], [2.624, 3.48, 11.883], [4.256, 7.725, 7.572], [8.658, 6.428, 9.616], [10.161, 6.268, 11.978], [6.817, 6.023, 7.948], [9.524, 0.43, 10.664], [9.159, 6.398, 14.324], [8.77, 0.846, 13.261], [5.839, 0.129, 9.358], [9.848, 2.943, 7.747], [9.446, 10.3, 7.985], [4.702, 7.586, 11.628], [4.066, 5.213, 5.569], [1.543, 2.428, 11.325], [5.896, 3.523, 7.601], [5.955, 1.586, 5.675], [10.474, 4.151, 5.458], [6.244, 3.152, 6.055], [1.408, 8.662, 7.808], [2.59, 8.597, 5.567], [10.284, 9.016, 5.846], [8.441, 7.936, 7.345], [7.137, 2.508, 10.162], [0.047, 2.517, 11.978], [6.064, 0.06, 6.289], [7.864, 3.404, 5.868], [1.165, 8.214, 6.275], [2.559, 4.74, 5.121], [1.379, 4.453, 7.624], [8.055, 1.815, 9.011], [3.842, 9.806, 12.606], [1.242, 4.994, 6.072], [0.971, 6.608, 6.104], [2.512, 6.602, 9.127], [9.277, 1.527, 11.866], [8.663, 0.33, 9.284], [4.869, 5.169, 12.631], [6.921, 4.066, 9.889], [9.262, 3.897, 6.533], [3.867, 6.323, 8.362], [2.501, 8.813, 10.445], [5.434, 0.229, 7.789], [4.122, 8.143, 5.974], [0.312, 7.536, 9.878], [6.134, 4.733, 8.662], [9.126, 5.378, 7.175], [7.634, 10.082, 6.132], [3.843, 5.244, 7.168], [1.827, 2.156, 19.342], [5.349, 7.562, 22.062], [5.348, 10.286, 21.869], [7.053, 7.362, 18.572], [8.849, 7.562, 22.061], [7.101, 5.076, 23.824], [10.345, 7.893, 17.826], [3.027, 7.73, 16.381], [8.851, 10.285, 21.869], [0.098, 2.635, 23.874], [8.849, 3.783, 23.45], [8.871, 4.913, 19.692], [3.911, 9.006, 15.012], [3.598, 5.076, 23.824], [8.847, 2.311, 22.061], [1.643, 0.486, 16.339], [3.598, 7.884, 23.876], [7.098, 2.634, 23.879], [8.609, 10.274, 19.648], [0.369, 0.965, 20.286], [1.691, 7.661, 18.769], [8.85, 9.032, 23.452], [0.099, 7.884, 23.875], [0.1, 10.327, 23.826], [7.042, 3.725, 19.801], [1.784, 5.311, 19.637], [6.222, 2.574, 16.168], [2.77, 5.506, 17.741], [8.507, 3.968, 17.791], [8.086, 0.652, 15.693], [5.434, 6.03, 18.441], [0.098, 5.077, 23.824], [1.849, 3.782, 23.45], [3.817, 7.339, 18.273], [3.614, 6.224, 20.197], [0.287, 5.988, 16.632], [7.099, 10.325, 23.826], [3.491, 0.972, 20.197], [8.07, 8.647, 15.098], [8.85, 5.036, 21.866], [5.07, 3.046, 18.314], [1.85, 10.285, 21.869], [5.349, 5.036, 21.868], [5.349, 2.311, 22.063], [6.962, 0.985, 20.306], [5.349, 3.783, 23.451], [7.098, 6.447, 22.35], [0.02, 6.129, 20.264], [8.715, 1.25, 18.402], [8.884, 6.46, 18.244], [1.849, 2.31, 22.061], [3.497, 4.151, 15.241], [3.599, 2.635, 23.877], [3.598, 1.196, 22.352], [5.068, 4.532, 19.762], [7.099, 7.884, 23.878], [1.848, 5.036, 21.867], [1.849, 9.032, 23.451], [3.697, 0.47, 16.291], [3.758, 8.93, 19.575], [0.098, 6.446, 22.35], [5.35, 9.032, 23.452], [0.097, 1.196, 22.351], [1.848, 7.562, 22.059], [3.599, 10.326, 23.827], [3.127, 3.706, 19.871], [0.495, 3.736, 19.394], [1.726, 9.542, 19.904], [1.676, 0.161, 18.33], [7.098, 1.196, 22.352], [3.598, 6.447, 22.35], [5.296, 10.322, 19.744], [7.102, 2.407, 18.178], [1.988, 0.905, 11.801], [7.325, 6.24, 20.244], [6.646, 6.99, 13.453], [6.864, 8.945, 19.851], [10.247, 8.98, 19.57], [8.996, 5.022, 16.175], [0.262, 1.13, 15.141], [5.555, 8.38, 17.46], [8.722, 3.646, 14.804], [6.84, 9.794, 16.515], [9.633, 10.03, 14.711], [0.269, 9.228, 16.377], [4.099, 3.503, 13.278], [2.239, 2.388, 17.297], [7.417, 2.2, 14.525], [4.134, 7.225, 14.149], [1.33, 6.31, 14.062], [8.318, 8.965, 17.8], [4.171, 2.48, 16.557], [3.354, 1.743, 13.924], [2.212, 10.022, 14.382], [2.248, 5.844, 15.79], [6.047, 0.524, 17.951]]}, "structure_after_r2SCAN": {"cell_angstrom": [10.5, 10.5, 29.0], "elements": "O Si Si O O O Si O O O O Si O Si Si O Si Si O O O Si Si O O O O O O O O O Si O O O Si Si O O O Si O O O O Si O Si O Si O O O O Si O O Si Si O O Si Si O O Si O Si O O O Hf O O Hf O O Hf O O O Hf Hf Hf O O Hf O O Hf O O Hf O O O Hf O O O O O O Hf Hf O O O O O O O O O O O Hf Hf O O O O O O Hf Hf O O Hf O O Hf Hf Hf O O O O Hf O Hf Hf Hf Sn O O O O O Sn O O O Sn Sn O Sn O Sn O O O Sn O O Sn O", "tags": "110111100111101011111011101101111001010000000011000001100111110010010000122122112221122122111222111111122111211212221221112122122211222221111221111111111111111111111111", "positions_angstrom": [[1.188, 2.437, 9.717], [1.663, 7.983, 9.266], [0.545, 3.571, 8.722], [5.218, 9.692, 14.803], [0.045, 4.702, 9.789], [7.825, 2.395, 11.537], [2.614, 0.234, 13.175], [4.433, 6.752, 5.135], [5.133, 9.379, 5.63], [7.294, 9.911, 9.477], [4.858, 5.505, 9.349], [10.018, 6.127, 10.328], [6.772, 6.003, 15.706], [8.955, 9.348, 6.771], [4.769, 6.575, 12.781], [5.259, 4.156, 5.19], [10.079, 6.711, 13.365], [7.268, 6.871, 14.412], [9.948, 8.319, 13.332], [4.832, 9.566, 10.066], [5.52, 2.42, 13.098], [8.358, 6.497, 8.025], [3.818, 8.939, 11.112], [5.721, 1.536, 10.087], [2.367, 3.341, 11.925], [4.256, 7.725, 7.572], [8.617, 6.436, 9.604], [9.899, 6.057, 11.913], [6.817, 6.023, 7.948], [9.446, 0.394, 10.656], [8.744, 6.155, 14.202], [8.364, 0.61, 13.105], [5.807, 0.073, 9.348], [9.848, 2.943, 7.747], [9.446, 10.3, 7.985], [4.336, 7.465, 11.497], [4.066, 5.213, 5.569], [1.308, 2.273, 11.37], [5.896, 3.523, 7.601], [5.955, 1.586, 5.675], [10.474, 4.151, 5.458], [6.244, 3.152, 6.055], [1.408, 8.662, 7.808], [2.59, 8.597, 5.567], [10.284, 9.016, 5.846], [8.441, 7.936, 7.345], [7.045, 2.479, 10.138], [-0.163, 2.402, 12.066], [6.064, 0.06, 6.289], [7.864, 3.404, 5.868], [1.165, 8.214, 6.275], [2.559, 4.74, 5.121], [1.379, 4.453, 7.624], [8.01, 1.808, 9.007], [3.771, 9.844, 12.459], [1.242, 4.994, 6.072], [0.971, 6.608, 6.104], [2.509, 6.611, 9.126], [9.071, 1.426, 11.871], [8.622, 0.322, 9.258], [4.506, 5.027, 12.554], [6.888, 4.047, 9.894], [9.262, 3.897, 6.533], [3.867, 6.323, 8.362], [2.395, 8.932, 10.342], [5.434, 0.229, 7.789], [4.122, 8.143, 5.974], [0.31, 7.475, 9.934], [6.134, 4.733, 8.662], [9.126, 5.378, 7.175], [7.634, 10.082, 6.132], [3.843, 5.244, 7.168], [1.052, 1.744, 19.06], [4.545, 7.151, 21.832], [4.544, 9.875, 21.639], [6.303, 7.04, 18.311], [8.044, 7.151, 21.831], [6.296, 4.665, 23.593], [9.656, 7.518, 17.646], [2.377, 7.252, 16.241], [8.047, 9.874, 21.639], [-0.706, 2.224, 23.643], [8.045, 3.372, 23.22], [8.055, 4.571, 19.477], [3.642, 8.641, 15.229], [2.794, 4.666, 23.594], [8.043, 1.9, 21.831], [1.11, -0.009, 16.157], [2.794, 7.474, 23.646], [6.294, 2.223, 23.649], [7.989, 9.996, 19.452], [-0.501, 0.57, 20.051], [0.976, 7.259, 18.594], [8.046, 8.621, 23.222], [-0.705, 7.473, 23.645], [-0.704, 9.916, 23.596], [6.24, 3.362, 19.599], [0.993, 4.869, 19.442], [5.606, 2.173, 15.93], [2.083, 5.043, 17.634], [7.708, 3.661, 17.585], [7.687, 0.406, 15.526], [4.714, 5.679, 18.236], [-0.706, 4.666, 23.594], [1.045, 3.371, 23.22], [3.077, 6.922, 18.122], [2.844, 5.795, 19.989], [-0.352, 5.573, 16.534], [6.294, 9.914, 23.596], [2.672, 0.534, 19.968], [7.578, 8.391, 14.908], [8.046, 4.625, 21.636], [4.332, 2.666, 18.045], [1.046, 9.874, 21.639], [4.545, 4.625, 21.637], [4.545, 1.9, 21.833], [6.225, 0.604, 20.087], [4.545, 3.372, 23.22], [6.294, 6.036, 22.12], [-0.773, 5.723, 20.021], [8.005, 0.962, 18.202], [8.131, 6.122, 17.977], [1.045, 1.9, 21.831], [2.992, 3.906, 15.16], [2.795, 2.224, 23.646], [2.794, 0.785, 22.122], [4.259, 4.128, 19.516], [6.295, 7.473, 23.647], [1.044, 4.625, 21.637], [1.045, 8.621, 23.221], [3.141, -0.023, 16.424], [3.058, 8.546, 19.33], [-0.706, 6.035, 22.119], [4.546, 8.622, 23.222], [-0.707, 0.785, 22.12], [1.044, 7.152, 21.829], [2.795, 9.915, 23.597], [2.354, 3.257, 19.663], [-0.256, 3.317, 19.109], [1.031, 9.139, 19.698], [0.875, -0.225, 18.144], [6.294, 0.786, 22.122], [2.794, 6.036, 22.119], [4.572, 9.978, 19.496], [6.369, 2.08, 17.968], [1.766, 0.792, 11.918], [6.582, 5.906, 19.988], [6.367, 6.82, 13.098], [6.066, 8.578, 19.571], [9.54, 8.577, 19.386], [8.341, 4.724, 16.022], [-0.086, 0.719, 14.836], [4.841, 8.045, 17.06], [8.201, 3.338, 14.664], [6.409, 9.588, 16.334], [9.136, 9.738, 14.494], [-0.344, 8.844, 16.207], [3.79, 3.373, 13.274], [1.578, 1.945, 17.025], [6.923, 1.883, 14.339], [3.954, 7.118, 14.058], [0.907, 6.036, 14.005], [7.674, 8.652, 17.636], [3.528, 2.019, 16.266], [3.099, 1.523, 14.103], [2.038, 9.653, 14.283], [1.608, 5.403, 15.717], [5.442, 0.178, 17.748]]}, "run_times": ["melt and quench of 2 cells with the learned potential PET-MAD, 64 runs (168 atoms): 2,210 to 6,397 s each on 4 vCPUs (AMD EPYC, Intel Xeon).", "r²SCAN relaxation, 126 runs (168 atoms): 108 to 1,826 s each on 16 vCPUs (AMD EPYC, Intel Xeon).", "HSE06 single point, 4 runs (168 atoms): 455 to 894 s each on 16 vCPUs (AMD EPYC, Intel Xeon)."]}